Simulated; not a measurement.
{"material": "amorphous As₃₀Ge₂₀Sn₁₅Te₃₅", "nominal_atomic_percent": {"As": 30.0, "Ge": 20.0, "Sn": 15.0, "Te": 35.0}, "how_its_cells_were_made": "A learned potential (a NEP) cooled 6 melts of about 100 atoms (starting temperature 1200 K) at 0.7 K/ps, under 0.3 GPa, and another, PET-MAD, annealed them. VASP, in r²SCAN+rVV10 without spin, then relaxed each glass's atoms and volume at 0 K. The melts were cooled under a load, which was chosen to bring six trial glasses near their measured densities. So fast a quench leaves more disorder than a real glass has, and the composition may really crystallise or unmix.", "cell": "Number 2 of 6. One cell's values scatter about the glass's.", "atoms_in_the_cell": {"As": 30, "Ge": 20, "Sn": 15, "Te": 35}, "structure": {"method": "A learned potential's quench, last relaxed in r²SCAN+rVV10 by our DFT code.", "cubic_cell_side_angstrom": 14.425, "positions_angstrom": {"As": [[7.69, 2.09, 10.16], [0.57, 9.54, 4.26], [4.18, 6.16, 5.02], [9.97, 11.28, 0.53], [1.27, 10.09, 7.42], [13.62, 11.46, 3.54], [4.39, 2.9, 11.81], [1.08, 12.27, 8.42], [13.38, 2.64, 9.41], [7.59, 9.11, 10.91], [6.67, 3.5, 6.89], [6.68, 0.11, 13.82], [6.33, 1.02, 6.63], [14.31, 13.4, 6.44], [2.05, 8.94, 9.44], [5.31, 3.71, 8.98], [4.3, 10.01, 9.49], [4.49, 14.05, 10.05], [3.52, 9.36, 1.97], [9.37, 10.35, 9.77], [12.53, 11.88, 5.72], [3.17, 4.62, 8.08], [2.24, 14.23, 11.08], [1.1, 12.95, 4.28], [6.39, 2.13, 0.81], [5.13, 8.66, 7.6], [9.1, 0.06, 13.21], [10.7, 13.11, 2.06], [1.48, 8.16, 2.38], [9.37, 12.12, 12.65]], "Ge": [[12.44, 4.55, 7.67], [11.2, 2.64, 1.03], [11.65, 12.33, 11.7], [6.0, 1.05, 11.6], [5.53, 3.96, 13.73], [10.57, 3.59, 11.94], [9.75, 1.39, 11.2], [0.12, 8.93, 0.55], [11.09, 5.23, 3.85], [4.02, 1.4, 1.37], [8.0, 0.44, 8.33], [3.58, 12.16, 8.37], [5.03, 3.87, 5.06], [3.18, 7.12, 8.05], [6.83, 5.87, 12.66], [4.56, 1.41, 8.31], [1.24, 1.66, 9.68], [11.06, 0.27, 0.3], [2.97, 11.42, 0.62], [11.49, 0.98, 9.49]], "Sn": [[12.61, 6.6, 11.27], [7.57, 6.87, 5.29], [12.82, 9.7, 7.53], [0.95, 10.55, 11.68], [12.45, 1.1, 4.93], [4.09, 8.31, 13.61], [7.26, 10.92, 6.48], [1.98, 2.87, 2.87], [7.09, 7.21, 9.04], [13.71, 5.6, 3.07], [11.05, 9.43, 3.1], [5.01, 6.8, 2.39], [8.02, 13.81, 2.74], [9.21, 7.39, 12.27], [3.89, 9.69, 5.24]], "Te": [[13.78, 6.67, 8.69], [13.26, 3.58, 11.93], [13.61, 3.56, 0.93], [1.83, 4.2, 10.27], [4.63, 12.44, 5.97], [7.56, 12.44, 9.35], [6.85, 7.66, 0.19], [10.13, 1.67, 7.37], [9.63, 4.34, 14.22], [12.9, 8.09, 5.06], [4.12, 11.14, 12.73], [3.5, 5.13, 0.5], [10.34, 5.62, 6.3], [6.59, 9.32, 3.98], [1.81, 6.68, 5.8], [2.17, 1.37, 7.26], [9.02, 12.77, 5.22], [6.82, 4.68, 3.29], [9.38, 7.02, 2.86], [0.32, 11.56, 0.21], [4.2, 1.51, 4.26], [10.22, 2.68, 3.43], [9.54, 8.92, 7.6], [1.12, 7.83, 12.83], [12.42, 9.86, 11.8], [12.87, 14.39, 12.84], [4.21, 13.23, 2.08], [2.68, 1.38, 13.14], [10.07, 5.39, 10.1], [13.94, 3.59, 5.55], [12.25, 7.84, 0.94], [7.42, 11.47, 1.06], [0.19, 0.52, 2.79], [4.78, 6.75, 11.19], [11.87, 12.88, 9.15]]}}, "density": {"method": "The volume that VASP's r²SCAN+rVV10 gave after the learned potential's quench.", "known_error": "It was about 4% under the measured density in 32 chalcogenide glasses and films.", "g_per_cm3": 5.5}, "thermal_conductivity": {"method": "Calculated by the harmonic theory of Allen and Feldman, in r²SCAN+rVV10 without spin, by our plane-wave PAW DFT code. That relaxed the cell's atoms again at its volume, to 0.003 eV/Å, and found its force constants by perturbation theory, at 300 eV and Γ. They were interpolated to 4×4×4 wavevectors. The long-ranged forces of the Born charges are left out in this cell, where the filled and empty levels at that k-point, which may be a defect's, lie within 0.5 eV, and the levels there are smeared by 0.05 eV. A mode's diffusivity sums its couplings to the others by the heat flux, and we gave that sum's delta function a Gaussian's standard deviation of 0.34 meV, which is four spacings of the lower half of the modes. The modes have Bose–Einstein statistics, and the structure is frozen at every temperature. Anharmonicity, the long free paths of sound waves, any electrons' heat and a film's interfaces are left out.", "known_error": "It usually reads low, and it failed its check on changes. For about 35 chalcogenide glasses and films at room temperature, it gave a median of about 0.75 of the measured value, and 0.6 to 1.15 for eight in ten. Most bulk selenides read about 0.7, as did Ge₂Sb₂Te₅, the best-measured film, while one laboratory's films and two Te-rich glasses mostly read high. It followed the changes among bulk Ge–Ga–Se glasses, but among like tellurides it did worse than assuming none. Other temperatures are unchecked, and many such glasses soften or crystallise below 600 K.", "at_300_k_w_per_m_k": 0.158, "along_x_y_and_z_at_300_k_w_per_m_k": [0.151, 0.161, 0.162], "by_temperature_w_per_m_k": {"100 K": 0.147, "150 K": 0.153, "200 K": 0.156, "250 K": 0.157, "300 K": 0.158, "400 K": 0.158, "500 K": 0.159, "600 K": 0.159}}, "run_times": ["r²SCAN+rVV10 relaxation, perturbation theory and Allen–Feldman sums in our DFT code (100 atoms): 992 s on 16 vCPUs (AMD EPYC)."]}